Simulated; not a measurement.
{"formula": "V4Cr3Ni", "space_group": "Pmmm", "property": "plasma frequency and Fermi velocity", "method": {"name": "r²SCAN", "program": "The DFT code and BoltzTraP2 26.3.1", "known_error": "In our tests on 28 metals, its plasma frequencies missed the measured ones by 13% in the median and were mostly too high, most of all in the magnets Fe and FeSn, at 1.7 and 2.6 times the measured."}, "notes": ["BoltzTraP2 interpolated the bands from 350 irreducible k-points. The sums over the Fermi surface are at 300 K, without spin–orbit coupling. The plasma frequency is Drude's, unscreened. All electrons are taken to have one mean free path λ, which isn't calculated. Correlations that make electrons heavier are left out.", "These are the figures of the magnetic order that is given, and can change much with that order.", "The remaining notes are on the crystal's structure and ground state.", "r²SCAN puts the magnetic metals Cr, Fe and Co too low in energy beside many of their compounds, so one that has been made can seem unstable, most of all where that element is among its competing phases.", "r²SCAN can give a metal moments that are too large, or that the real one lacks, and can choose the wrong order."], "values": {"plasma_frequency_eV": 4.32, "rms_fermi_velocity_1e5_m_per_s": 3.71, "resistivity_times_mean_free_path_1e-16_ohm_m2": 11.0, "lowest_plasma_frequency_eV": 3.91, "highest_plasma_frequency_eV": 4.88, "resistivity_times_mean_free_path_along_best_axis_1e-16_ohm_m2": 8.08, "resistivity_times_mean_free_path_along_worst_axis_1e-16_ohm_m2": 14.9, "spin_polarisation_of_current_percent": 16}, "structure": {"cell": {"a": 2.966, "b": 4.121, "c": 8.246}, "sites": [["V", "1a", 0, 0, 0], ["V", "1c", 0, 0, 0.5], ["V", "2r", 0, 0.5, 0.2511], ["Cr", "1f", 0.5, 0.5, 0], ["Cr", "2s", 0.5, 0, 0.2545], ["Ni", "1h", 0.5, 0.5, 0.5]], "relaxed_in": "r²SCAN", "starting_structure": "a calculated one from the Alexandria database"}, "ground_state": {"method": "r²SCAN", "program": "dft", "energy_above_hull_meV_per_atom": 44, "magnetic_order": "ferrimagnetic"}, "notes_on_the_results": {"notes": ["The plasma frequency is 4.88 eV along a, 4.13 along b and 3.91 along c, with a root mean square of 4.32.", "The resistivity times λ is 8.08 × 10⁻¹⁶ Ω m² along a, 12.3 along b and 14.9 along c, with a harmonic mean of 11.0.", "The mean plasma frequency is 3.29 eV for the majority spin and 2.81 eV for the minority spin, which add in squares. In these sums the two spins have 0.54 and 0.11 states per eV and atom, with root-mean-square velocities of 3.11 and 5.77 × 10⁵ m/s. With one relaxation time, the current's spin polarisation is 16%, in favour of the majority spin."]}, "run_times": {"this_property": ["r²SCAN single point with band energies, 3 runs (8 atoms, 840 k-points, spin-polarised): from 15 s (bands at 138 k-points) to 26 s (bands at 320 k-points) on 16 vCPUs (AMD EPYC), summing to 60 s.", "BoltzTraP2, band interpolation and Boltzmann transport, 2 runs (8 atoms, 17 bands): 9 s (138 irreducible k-points) and 11 s (350 irreducible k-points) on 4 vCPUs (AMD EPYC).", "Together these used 17 vCPU-minutes."]}}